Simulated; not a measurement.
{"formula": "TlCu2ICl2", "space_group": "P2_1/m", "property": "refractive index and optical absorption", "method": {"name": "r²SCAN+rVV10 by independent particles, moved to HSE06's gap, without excitons, local fields, phonons or spin–orbit coupling", "program": "dft", "known_error": "In our tests on 54 crystals with direct gaps over 1.2 eV, it missed the refractive index measured below the gap by 3% on average, while Abbe numbers were about a quarter too high, and absorption near the edge was often only half the measured."}, "notes": ["If p, d or f levels of Tl and I form a band edge, spin–orbit coupling mixes them, which can brighten a weak or forbidden transition, though not one that parity forbids, and can shrink the spread between polarisations.", "The onsets share the error of HSE06's gap. In our tests on ten halides of Tl or Pb, HSE06 without spin–orbit coupling missed the measured gap by 0.3 eV on average, either way.", "In our tests on five halides of Tl or Pb, HSE06's gap with the coupling was 0.4 to 1.0 eV narrower than the measured one.", "Coordinates of k are in the reciprocal axes of the conventional cell.", "The remaining notes are on the crystal's structure and ground state.", "r²SCAN+rVV10 puts Cu's and Ag's filled d levels too high, so such a compound's gap is typically 1 to 2 eV too narrow, and can close.", "With spin–orbit coupling a gap in r²SCAN+rVV10 is usually too narrow, so it needn't be nearer the real one than the gap without."], "caution": "Some of these results are doubtful; see the notes after them.", "structure": {"cell": {"a": 7.341, "b": 5.221, "c": 8.186, "beta": 110.47}, "sites": [["Tl", "2e", 0.1705, 0.25, 0.3577], ["Cu", "4f", 0.3916, 0.5017, 0.8409], ["I", "2e", 0.7238, 0.25, 0.9263], ["Cl", "2e", 0.1106, 0.25, 0.7106], ["Cl", "2e", 0.6182, 0.25, 0.4016]], "relaxed_in": "r²SCAN+rVV10", "starting_structure": "a calculated one, made by putting other elements into a structure from the Materials Project or the Crystallography Open Database and relaxing it with the learned potential PET-OMat"}, "values": {"refractive_index_at_long_wavelengths": 2.2, "electronic_permittivity": 4.86, "refractive_index_at_589_nm": 2.3, "refractive_index_at_589_nm_by_polarisation": {"at 45° from c": 2.26, "along b": 2.3, "at 24° from a": 2.34}, "birefringence_at_long_wavelengths": 0.065, "birefringence_at_589_nm": 0.081, "abbe_number": 17, "onset_of_direct_absorption_at_1_per_μm_eV": 3.66, "onset_above_band_gap_eV": 0.35, "onset_of_direct_absorption_at_10_per_μm_eV": 3.93, "direct_absorption_at_589_nm_per_μm": 0, "efficiency_of_an_ideal_solar_cell_0.5_μm_thick_by_direct_absorption_percent": 1.0}, "ground_state": {"method": "r²SCAN+rVV10", "program": "dft", "energy_above_hull_meV_per_atom": 0, "magnetic_order": "none"}, "notes_on_the_results": {"notes": ["Every transition is moved up by 0.96 eV, which makes the least direct gap 3.31 eV, as in HSE06. That is also its band gap.", "The transition across r²SCAN+rVV10's least direct gap, at the zone-boundary point k = (0, 0, 0.5), is weak: its Kane energy 2|p|²/m is 0.27 eV, as a mean over polarisations. The first transition at that point whose mean Kane energy is 1 eV or more lies 0.59 eV higher.", "Direct absorption that is under 1 per μm, but can still matter in a thick piece, begins at the least direct gap of 3.31 eV.", "Some polarisation reaches 1 per μm at 3.44 eV, and at 3.81 eV all of them do, a spread of 0.36 eV. The first polarisation lies at 52° from a and the last at 12° from a, 64° apart.", "Up to 10 eV, the mean ε₂, smoothed by 0.1 eV, has peaks of 4.5 at 4.4 eV, 4.7 at 5.3 eV and 8.2 at 7.8 eV.", "Spin–orbit coupling, which is left out, narrows the least direct gap by 0.18 eV, and may move the onsets by as much."]}, "run_times": {"this_property": ["HSE06 single point with band energies (12 atoms, 45 k-points, bands at 10 k-points): 58 s on 16 vCPUs (Intel Xeon).", "r²SCAN+rVV10 single point with independent-particle optics (12 atoms, 60 k-points, 30-point k-mesh for the optics, 137 bands, k·p interpolation between the k-points): 2.3 min on 4 vCPUs (Intel Xeon).", "r²SCAN+rVV10 single point with independent-particle optics (12 atoms, 60 k-points, 1 k-point for the optics, 22 empty bands): 78 s on 4 vCPUs (Intel Xeon).", "Together these used 30 vCPU-minutes."]}}